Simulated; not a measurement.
{"formula": "Sr3CoTa2O9", "space_group": "P-3m1", "property": "dielectric response", "method": {"name": "r²SCAN+U (U = 2.3 eV on Co) finite displacements for the vibrations and the Born charges, by forces and Berry phases, and HSE06 perturbation theory for the electronic permittivity, at 0 K, in its magnetic order and averaged over that order's domains", "program": "dft", "known_error": "In our tests of this method on magnetic insulators in which HSE06 gave a value, most of them with a U, the electronic permittivity was typically 5% from the measured one (12 crystals, whose mean errors reached 10%), and the static one typically 7% (15, many measured at room temperature, whose mean errors reached 21%)."}, "notes": ["The indices and the reflectance, at normal incidence, hold well below the gap and above the vibrations, and the polarisability is by Clausius and Mossotti's relation. A single permittivity is a mean over directions, and the single index and the reflectance follow from the mean electronic permittivity. The principal indices are listed lowest first, and the birefringence is their spread.", "Tensors have x along a and y in the plane of a and b, and a Born tensor is that of the atom at its site's listed position, with a row for each direction of the field. An element's sites are numbered in the structure's order.", "The listed frequencies are harmonic, at Γ and transverse, with each degenerate set given once, and a negative one is imaginary. Stability away from Γ wasn't calculated.", "The values leave out spin–orbit coupling.", "The remaining notes are on the crystal's structure and ground state.", "In our tests on oxides, the gap in r²SCAN with a U missed measured ones by 0.5 eV on average, and was about as often too wide as too narrow.", "r²SCAN+U can choose the wrong magnetic order, or give one to a crystal that really has none."], "caution": "Some of these results are doubtful; see the notes after them.", "structure": {"cell": {"a": 5.663, "c": 6.984}, "sites": [["Sr", "1a", 0, 0, 0], ["Sr", "2d", "1/3", "2/3", 0.3406], ["Co", "1b", 0, 0, 0.5], ["Ta", "2d", "1/3", "2/3", 0.8229], ["O", "3e", 0.5, 0, 0], ["O", "6i", 0.17, 0.83, 0.6735]], "relaxed_in": "r²SCAN+U (U = 2.3 eV on Co)", "starting_structure": "a calculated one, made by putting other elements into a structure from the Materials Project or the Crystallography Open Database and relaxing it with the learned potential PET-OMat"}, "values": {"static_permittivity": null, "electronic_permittivity": 4.13, "ionic_permittivity": null, "refractive_index": 2.03, "principal_refractive_indices": [2.024, 2.037, 2.037], "birefringence": 0.013, "reflectance_below_the_gap": 0.116, "electronic_polarisability_Å3_per_formula_unit": 23.6, "static_permittivity_tensor": null, "electronic_permittivity_tensor": [[4.15, 0, 0], [0, 4.15, 0], [0, 0, 4.09]], "born_charges_e": [{"site": "Sr1", "mean": 2.54, "tensor": [[2.73, 0, 0], [0, 2.73, 0], [0, 0, 2.17]]}, {"site": "Sr2", "mean": 2.59, "tensor": [[2.51, 0, 0], [0, 2.51, 0], [0, 0, 2.76]]}, {"site": "Co", "mean": 2.51, "tensor": [[2.43, 0, 0], [0, 2.43, 0], [0, 0, 2.67]]}, {"site": "Ta", "mean": 6.66, "tensor": [[6.78, 0, 0], [0, 6.78, 0], [0, 0, 6.4]]}, {"site": "O1", "mean": -2.88, "tensor": [[-1.76, 0, 0], [0, -4.02, -1.71], [0, -1.54, -2.87]]}, {"site": "O2", "mean": -2.48, "tensor": [[-2.9, 0.67, -0.79], [0.67, -2.12, 0.46], [-0.85, 0.49, -2.42]]}], "infrared_active_frequencies_cm-1": [-43, 86, 88, 97, 108, 195, 234, 238, 252, 269, 406, 425, 585, 630, 685, 875], "permittivity_that_each_adds": null, "other_optical_frequencies_cm-1": [-38, -26, 70, 91, 100, 217, 219, 235, 369, 417, 626, 850], "highest_polar_longitudinal_frequency_cm-1": 875}, "ground_state": {"method": "r²SCAN+U", "program": "dft", "energy_above_hull_meV_per_atom": 0, "magnetic_order": "antiferromagnetic"}, "notes_on_the_results": {"notes": ["Those differ slightly, which adds to the error of any difference between the runs, and can by itself fail a check.", "Perturbation theory here doesn't take r²SCAN with spin, so the electronic permittivity is HSE06's, on the same structure. The field's k-mesh was a little too coarse. So HSE06's response is corrected by half of the change that PBEsol+U shows from that mesh to a converged one, since HSE06's electronic permittivity changed by about that share in our tests. Uncorrected, the mean electronic permittivity is 4.10.", "The static permittivity is too unsure to count as a result. A vibration at Γ is imaginary, at 43i cm⁻¹, so in r²SCAN+U the crystal would distort, unless zero-point motion or heat holds it. The ions' response holds only at a minimum. Moving the atoms along the vibration at 43i cm⁻¹ would lower the space group to Cm or C2, or further, depending on how its components are combined. From the electrons and the real vibrations alone, the static permittivity would be 46.2 in the plane of a and b and 39.4 along c, with a mean of 43.9.", "The lowest optical vibration's kinetic energy is 98% O, and the highest one's 100% O.", "By site, the lowest vibration's kinetic energy is 58% O1 and 39% O2.", "The structure's symmetry forbids piezoelectricity.", "For comparison, the crystal was relaxed again and calculated wholly in PBEsol, with a U of 3.32 eV on Co. Its volume there is 1.3% smaller. Its gap on the k-mesh is then 2.21 eV. That gives a mean electronic permittivity of 4.87 and no firm static one, with the lowest vibration at 81i cm⁻¹. That relaxation, and any run in PBEsol with phonons or Berry phases, count in this record's times, but not in its values."]}, "run_times": {"this_property": ["r²SCAN+U finite-difference Γ-point phonons with their ground state (30 atoms, 48 k-points, spin-polarised): 12 min on 16 vCPUs (AMD EPYC).", "r²SCAN+U single point with Berry-phase polarisation, 28 runs (30 atoms, 75 k-points, spin-polarised): 15 s to 2.7 min each on 16 vCPUs, summing to 34 min.", "HSE06 single point (30 atoms, 12 k-points, spin-polarised): 4.0 min on 16 vCPUs (AMD EPYC).", "HSE06 DFPT permittivity and Born charges with their ground state (30 atoms, 12 k-points, spin-polarised): 22 min on 32 vCPUs (AMD EPYC).", "PBEsol+U single point, 2 runs (30 atoms, 24 k-points, spin-polarised): 35 to 60 s each on 4 vCPUs (Intel Xeon).", "PBEsol+U single point, 2 runs (30 atoms, 96 k-points, spin-polarised): 14 to 52 s each on 16 vCPUs.", "PBEsol+U search for the lowest filling of the orbitals (30 atoms, 8 k-points, spin-polarised, light settings): 2.4 min on 4 vCPUs (Intel Xeon).", "PBEsol+U single point with band energies, 5 runs (30 atoms, 96 k-points, spin-polarised): from 31 s (bands at 69 k-points) to 64 s (bands at 40 k-points) on 16 vCPUs, summing to 3.7 min.", "PBEsol+U DFPT permittivity and Born charges with their ground state (30 atoms, 12 k-points, spin-polarised): 2.2 min on 16 vCPUs (AMD EPYC).", "PBEsol+U DFPT permittivity and Born charges with their ground state (30 atoms, 48 k-points, further k-points of its own for the field's response, spin-polarised): 2.5 min on 16 vCPUs (AMD EPYC).", "PBEsol+U relaxation (30 atoms, 24 k-points, spin-polarised, 5 steps): 19 s on 16 vCPUs (Intel Xeon).", "PBEsol+U DFPT Γ-point phonons, permittivity and Born charges with their ground state (30 atoms, 48 k-points, 64-point k-mesh for the field's response in a reduced basis, spin-polarised): 1.8 h on 16 vCPUs (Intel Xeon).", "Together these used 57 vCPU-hours."]}}